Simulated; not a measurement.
{"formula": "CaTiSb(PO4)3", "space_group": "R3c", "property": "Mössbauer parameters", "of": {"nucleus": "121Sb"}, "method": {"name": "r²SCAN", "program": "dft", "known_error": "In our tests its isomer shifts missed 16 measured ones by 0.5 mm/s on average, and its quadrupole couplings missed 83 measured ones of various elements, three of them Sb's, by 10% in the median."}, "notes": ["The parameters are for atoms at rest. Velocities are for the γ ray of 37.13 keV. The coupling is eQVzz, for the ground level's tabulated quadrupole moment Q of −543 mb (Stone, IAEA, INDC(NDS)-0833, 2021).", "The isomer shift is against InSb, from the density at the nucleus by a straight line that is fitted to the measured shifts of 16 sites. In our tests that line put InSb itself at +0.47 mm/s, and not at zero. How well it ranks similar crystals hasn't been tested.", "Spin–orbit coupling is left out, which can move the gradients at and beside Sb. In our tests it moved some heavy elements' by next to nothing, and Bi's in Bi₂Se₃ by over half.", "The remaining notes are on the crystal's structure and ground state.", "The gap in r²SCAN is typically 20 to 30% too narrow, by our tests."], "structure": {"cell": {"a": 8.821, "c": 21.826}, "sites": [["Ca", "6a", 0, 0, -0.0014], ["Ti", "6a", 0, 0, 0.1494], ["Sb", "6a", 0, 0, 0.3569], ["P", "18b", 0.0365, 0.2895, 0.2563], ["O", "18b", 0.031, 0.1954, 0.195], ["O", "18b", 0.0609, 0.2578, 0.9407], ["O", "18b", 0.1046, 0.2114, 0.3052], ["O", "18b", 0.1811, 0.483, 0.2503]], "relaxed_in": "r²SCAN", "starting_structure": "a calculated one from the Alexandria database"}, "values": {"sites": {"Sb": {"isomer_shift_mm_per_s": -5.78, "quadrupole_coupling_mm_per_s": 17.59, "Vzz_1e21_V_per_m2": -40.1, "asymmetry": 0, "Vzz_axis": "along c"}}}, "ground_state": {"method": "r²SCAN", "program": "dft", "energy_above_hull_meV_per_atom": 65, "magnetic_order": "none"}, "notes_on_the_results": {"notes": ["By Löwdin's projections, Sb's valence shell holds 1.68 s and 1.69 p electrons, of which the p orbital along the axis of Vzz holds 0.77 electrons, and the two across it 0.46 each on average. These counts move charge from anions to cations, so they compare only between sites with like neighbours, and to about 0.03 electron. In our tests such counts followed large changes of a gradient, but not always those of about 10%. In a few test crystals an s electron was worth about −19 mm/s of shift, and a p electron +1."]}, "run_times": {"this_property": ["r²SCAN single point with electric field gradients (36 atoms, 108 k-points): 16 s on 16 vCPUs (AMD EPYC).", "r²SCAN single point (36 atoms, 108 k-points): 23 s on 16 vCPUs (AMD EPYC).", "Together these used 10 vCPU-minutes."]}}